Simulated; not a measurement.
{"formula": "BaSr5S6", "space_group": "C2/m", "property": "dielectric response", "method": {"name": "r²SCAN perturbation theory for the field, and r²SCAN+rVV10 finite displacements for the vibrations, at 0 K", "program": "dft", "known_error": "In our tests against measurements, in r²SCAN, electronic permittivities of main-group and closed-shell compounds were typically 4% too high (65 crystals), and static ones under 20 were 4% off (85, mostly measured at room temperature)."}, "notes": ["The indices and the reflectance, at normal incidence, hold well below the gap and above the vibrations, and the polarisability is by Clausius and Mossotti's relation. A single permittivity is a mean over directions, and the single index and the reflectance follow from the mean electronic permittivity. The principal indices are listed lowest first, and the birefringence is their spread.", "Tensors have x along a and y in the plane of a and b, and a Born tensor is that of the atom at its site's listed position, with a row for each direction of the field. An element's sites are numbered in the structure's order.", "The listed frequencies are harmonic, at Γ and transverse, with each degenerate set given once. Stability away from Γ wasn't calculated.", "The remaining notes are on the crystal's structure and ground state.", "The gap in r²SCAN+rVV10 is typically 20 to 30% too narrow, by our tests."], "values": {"static_permittivity": 10.8, "electronic_permittivity": 4.33, "ionic_permittivity": 6.43, "refractive_index": 2.08, "principal_refractive_indices": [2.079, 2.081, 2.081], "birefringence": 0.002, "reflectance_below_the_gap": 0.123, "electronic_polarisability_Å3_per_formula_unit": 42.4, "static_permittivity_tensor": [[10.8, 0, 0], [0, 10.7, 0], [0, 0, 10.8]], "electronic_permittivity_tensor": [[4.33, 0, 0], [0, 4.33, 0], [0, 0, 4.33]], "born_charges_e": [{"site": "Ba", "mean": 2.58, "tensor": [[2.59, 0, 0.01], [0, 2.6, 0], [0, 0, 2.55]]}, {"site": "Sr1", "mean": 2.36, "tensor": [[2.36, 0, -0.05], [0, 2.38, 0], [-0.04, 0, 2.36]]}, {"site": "Sr2", "mean": 2.35, "tensor": [[2.35, 0, 0], [0, 2.34, 0], [0, 0, 2.37]]}, {"site": "Sr3", "mean": 2.36, "tensor": [[2.37, 0, 0.02], [0, 2.36, 0], [0.02, 0, 2.36]]}, {"site": "S1", "mean": -2.4, "tensor": [[-2.44, 0, 0.05], [0, -2.35, 0], [0.05, 0, -2.41]]}, {"site": "S2", "mean": -2.39, "tensor": [[-2.37, -0.05, -0.03], [-0.03, -2.42, -0.04], [-0.03, -0.04, -2.39]]}], "infrared_active_frequencies_cm-1": [92, 96, 97, 104, 108, 115, 135, 138, 171, 177, 178, 179, 184, 190, 211, 219, 221, 230], "permittivity_that_each_adds": [0.04, 0.01, 0.01, 0.01, 0.0, 0.0, 0.06, 0.07, 0.68, 1.18, 1.52, 1.37, 0.42, 0.45, 0.3, 0.0, 0.2, 0.09], "other_optical_frequencies_cm-1": [103, 108, 115, 115, 143, 145, 179, 180, 193, 201, 204, 214, 225, 229, 253], "highest_polar_longitudinal_frequency_cm-1": 289}, "structure": {"cell": {"a": 7.451, "b": 12.905, "c": 7.448, "beta": 109.5}, "sites": [["Ba", "2a", 0, 0, 0], ["Sr", "2d", 0, 0.5, 0.5], ["Sr", "4g", 0, 0.3331, 0], ["Sr", "4h", 0, 0.1661, 0.5], ["S", "4i", 0.2568, 0, 0.7447], ["S", "8j", 0.2441, 0.329, 0.7456]], "relaxed_in": "r²SCAN+rVV10", "starting_structure": "a calculated one from the Alexandria database"}, "ground_state": {"method": "r²SCAN+rVV10", "program": "dft", "energy_above_hull_meV_per_atom": 11, "magnetic_order": "none"}, "notes_on_the_results": {"notes": ["Of the 6.43 that the ions add to the mean permittivity, 1.52 comes from the vibration at 178 cm⁻¹ (kinetic energy 77% S and 23% Sr), 1.37 from that at 179 cm⁻¹ (58% S and 41% Sr) and 1.18 from that at 177 cm⁻¹ (62% S and 35% Sr). The lowest vibration that adds 0.1 or more is at 171 cm⁻¹ (60% Sr and 33% S), and adds 0.68. The polar vibrations' mean frequency, weighted by what each adds and taken over inverse squares, is 180 cm⁻¹.", "The lowest optical vibration's kinetic energy is 63% Ba and 31% Sr, and the highest one's 99% S.", "The structure's symmetry forbids piezoelectricity."]}, "run_times": {"this_property": ["r²SCAN+rVV10 finite-difference Γ-point phonons with their ground state (12 atoms, 3×3×3 k-mesh): 49 s on 16 vCPUs (AMD EPYC).", "r²SCAN DFPT permittivity and Born charges with their ground state (12 atoms, 3×3×3 k-mesh, further k-points of its own for the field's response): 19 s on 16 vCPUs (AMD EPYC).", "Together these used 18 vCPU-minutes."]}}